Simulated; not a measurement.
{"formula": "DyMn2", "space_group": "Fd-3m", "property": "orbital make-up of the electronic states", "method": {"name": "r²SCAN, with Löwdin's projections of the states", "program": "our DFT code", "known_error": "In our tests on 61 crystals, our DFT code and VASP agreed within 0.05 eV on a centre and 1 point on a share nine times in ten, but another choice of orbitals often changes a share by 10 to 60% of itself, and typically moves a centre by 0.1 eV, or by 0.3 for an early metal's d and 0.7 for a metal's p."}, "notes": ["Our DFT code projects the states on free atoms' orbitals, made orthogonal by Löwdin's method, and our own script averages over energy, so counts and shares are approximate.", "A shell's centre is the mean energy of the middle 80% of its filled states, over all its element's atoms, and its marks are the means around their 10% and 90% points. Its count includes its share of the bonds, so a formally empty shell has one too.", "Energies are from the Fermi level, and states are counted down to −12 eV, or −17 for Dy 5d. A shell may have gaps between its marks, so its centre is a mean and needn't be a level. Weight in a distant band can pull a mark far out, and the centre too.", "Densities of states are of both spins, and are converged to about 5%, except beside narrow peaks and in dips. Those at the Fermi level are averaged over about 0.1 eV, so beside a steep edge they take in its tail.", "The rest of the states lies in shells that aren't named, such as most elements' outer s, or in no orbital, as between the atoms. Most metals' empty p shells aren't projected on, so their neighbours' counts and shares take in part of that weight.", "The d shell of Dy is wide enough to take in part of the neighbours' states, so its weight in the filled states and at the Fermi level can be too high.", "The remaining notes are on the crystal's structure and ground state.", "Dy is calculated as trivalent, with its 4f electrons held in the core, so their moment and levels are left out. Its PAW file is pslibrary's, regenerated with an added f projector that was set by agreement with VASP.", "r²SCAN can give a metal moments that are too large, or that the real one lacks, and can choose the wrong order.", "r²SCAN's large moments on Mn made several metals' volumes over 5% too large in our tests."], "caution": "The crystal's structure or ground state is in some doubt; see the notes after the results.", "structure": {"origin_choice": 2, "cell": {"a": 7.815}, "sites": [["Dy", "8a", 0.125, 0.125, 0.125], ["Mn", "16d", 0.5, 0.5, 0.5]], "relaxed_in": "r²SCAN", "starting_structure": "a calculated one from the Materials Project"}, "values": {"filled_shells": {"Dy 5d": {"electrons_per_atom": 2.5, "centre_eV": -1.7, "lower_mark_eV": -4.1, "upper_mark_eV": -0.3}, "Mn 3d": {"electrons_per_atom": 5.5, "centre_eV": -3.31, "lower_mark_eV": -4.1, "upper_mark_eV": -1.3}}, "states_at_the_fermi_level_per_eV_per_atom": 0.68, "mean_states_per_eV_per_atom_in_ranges_from_the_fermi_level": {"−1.5 to 0 eV": 0.83, "−0.3 to 0 eV": 0.8, "0 to 0.3 eV": 0.8, "0 to 1.5 eV": 1.24}, "shares_at_the_fermi_level_percent": {"Mn 3d": 47, "Dy 5d": 31, "the rest": 22}, "states_at_the_fermi_level_per_eV_per_atom_of_its_element": {"Dy 5d": 0.63, "Mn 3d": 0.48}}, "ground_state": {"method": "r²SCAN", "program": "our DFT code", "energy_above_hull_meV_per_atom": 0, "magnetic_order_without_4f_moments": "antiferromagnetic"}, "notes_on_the_results": {"notes": ["Within 1.5 eV of the Fermi level the density of states, per eV and atom and averaged over about 0.1 eV, is highest (1.97) at +0.80 eV. Within 1.5 eV of the Fermi level it is lowest (0.48) at the lower end of that range.", "The remaining notes are on the crystal's structure and ground state.", "In its magnetic order, a distortion strains the crystal by up to 0.8% and shifts atoms by up to 0.07 Å, which is averaged out in the structure that is given."]}, "run_times": {"this_property": ["Our DFT code, r²SCAN single point with density of states (12 atoms, 245 k-points, 1,296-point k-mesh for the density of states, spin-polarised): 1.9 min on 16 vCPUs (AMD EPYC)."]}}